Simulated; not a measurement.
{"formula": "Mn3TiSb2(PO4)6", "space_group": "P1", "property": "magnetic ground state among collinear orders", "method": {"name": "r²SCAN+U (U = 1.7 eV on Mn and 1.4 eV on Ti)", "program": "dft", "known_error": "On oxides and halides with a U in our tests, it told rightly whether a magnet has a net moment or is an antiferromagnet in 158 of 184, missed measured ordered moments by 0.3 μB on average, and gave an order to 10 of 11 that really have none. Its competing phases and elements may have used any of our builds. Put on one zero, their energies agreed within 0.13 meV per atom in nine of ten, but about one magnetic run in fifty ended in another state."}, "notes": ["The moments are spins alone, and a site's is that within a sphere whose radius is about 0.4 of its atom's shortest bond.", "A label such as Mn1 counts that element's sites, in the structure's order.", "The values with spin–orbit coupling rest on a further run, with no atom moved and the spins started along c. All the others leave it out.", "In our tests on oxides, the gap in r²SCAN with a U missed measured ones by 0.5 eV on average, and was about as often too wide as too narrow.", "With a U, an order of the d orbitals can distort a crystal far more than it really does."], "caution": "Some of these results are doubtful; see the notes after them.", "values": {"magnetic_order": "ferrimagnetic", "kind_of_order_is_decided_in_this_method": true, "net_moment_μB_per_formula_unit": 3.0, "magnetisation_T": 0.075, "site_moments_μB": {"Mn1": 3.3, "Mn3": -4.14, "Mn2": 3.32}, "with_spin_orbit": {"sizes_of_spin_moments_μB": {"Mn": {"from": 3.3, "to": 4.14}}, "net_spin_moment_μB_per_formula_unit": 3.0}, "without_it_on_the_same_k_points": {"sizes_of_spin_moments_μB": {"Mn": {"from": 3.3, "to": 4.14}}, "net_spin_moment_μB_per_formula_unit": 3.0}, "list_of_orders": [{"order": "the ground state's order (spins opposed in all of the Mn1–Mn3 pairs at 3.60 Å, all of the Mn2–Mn3 pairs at 4.31 Å, all at 5.06 Å and all at 5.19 Å)", "energy_meV_per_magnetic_atom": -1.8}, {"order": "spins opposed in all of the Mn1–Mn3 pairs at 3.60 Å, all of the Mn2–Mn3 pairs at 4.31 Å, all at 5.06 Å and none at 5.19 Å", "energy_meV_per_magnetic_atom": -0.1}, {"order": "parallel spins", "energy_meV_per_magnetic_atom": 0}]}, "structure": {"cell": {"a": 8.291, "b": 8.374, "c": 8.959, "alpha": 91.2, "beta": 116.15, "gamma": 118.79}, "sites": [["Mn", "1a", 0, 0, 0], ["Mn", "1a", 0.0623, 0.5074, 0.5502], ["Mn", "1a", 0.7514, 0.7972, 0.5399], ["Ti", "1a", 0.6397, 0.303, 0.9305], ["Sb", "1a", 0.289, 0.1243, 0.4151], ["Sb", "1a", 0.415, 0.6776, 0.0681], ["P", "1a", 0.1403, 0.3963, 0.2451], ["P", "1a", 0.1589, 0.2208, 0.7443], ["P", "1a", 0.5436, 0.8964, 0.7548], ["P", "1a", 0.5743, 0.1175, 0.2395], ["P", "1a", 0.8759, 0.6861, 0.2619], ["P", "1a", 0.9381, 0.6341, 0.811], ["O", "1a", 0.0061, 0.8899, 0.2398], ["O", "1a", 0.0212, 0.0479, 0.5858], ["O", "1a", 0.0497, 0.6671, 0.4011], ["O", "1a", 0.0989, 0.3699, 0.7141], ["O", "1a", 0.1466, 0.1763, 0.9058], ["O", "1a", 0.1609, 0.7095, 0.969], ["O", "1a", 0.1626, 0.2203, 0.2086], ["O", "1a", 0.1832, 0.4127, 0.4283], ["O", "1a", 0.3252, 0.5733, 0.2429], ["O", "1a", 0.3373, 0.721, 0.7289], ["O", "1a", 0.3711, 0.0594, 0.2525], ["O", "1a", 0.3945, 0.311, 0.7916], ["O", "1a", 0.5244, 0.0725, 0.7627], ["O", "1a", 0.5269, 0.1557, 0.064], ["O", "1a", 0.59, 0.9397, 0.2392], ["O", "1a", 0.5935, 0.8768, 0.615], ["O", "1a", 0.7191, 0.6852, 0.3085], ["O", "1a", 0.7193, 0.9327, 0.9417], ["O", "1a", 0.7515, 0.5475, 0.084], ["O", "1a", 0.7684, 0.2864, 0.392], ["O", "1a", 0.7712, 0.4409, 0.806], ["O", "1a", 0.8805, 0.7831, 0.8298], ["O", "1a", 0.9181, 0.6222, 0.6343], ["O", "1a", 0.9234, 0.3406, 0.0993]], "relaxed_in": "r²SCAN+U (U = 1.7 eV on Mn and 1.4 eV on Ti)", "starting_structure": "a calculated one from the Materials Project"}, "ground_state": {"method": "r²SCAN+U", "program": "dft", "energy_above_hull_meV_per_atom": 68}, "notes_on_the_results": {"notes": ["By their coarse meshes of k-points, the list's energies can be several meV off.", "The crystal's relaxation began in space group R3 with 36 atoms in the primitive cell, and didn't keep that symmetry.", "Spins are opposed in all of the Mn1–Mn3 pairs at 3.60 Å and in all of the Mn2–Mn3 pairs at 4.29 Å.", "This is the lowest state found from 32 collinear starts. The list's distances and energies, per Mn, are from rougher runs with fewer k-points, on the structure relaxed from parallel spins. With the two compared states relaxed and with the full k-points, this state lies 2.9 meV per Mn below parallel spins. The list leaves out further states, from +1.6 up.", "The electrons with a U may settle in several states, and this is the lowest that a search found in this cell. The orbitals with a U have less symmetry than the starting structure, and the atoms were free to follow."]}}